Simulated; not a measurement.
{"material": "amorphous Al₄₀Zn₃₄In₂₆ oxide", "nominal_atomic_percent": {"Al": 17.17, "In": 11.16, "O": 57.08, "Zn": 14.59}, "how_its_cells_were_made": "The learned potential PET-MAD-S 1.6 cooled 6 melts of about 99 atoms (starting temperature 3100 to 3600 K) at 69 to 79 K/ps, with its pressure corrected to DFT's, to 45% of their starting temperature, and then to 300 K in a few ps. VASP, in r²SCAN+rVV10 without spin, then relaxed each glass's atoms and volume at 0 K. Springs kept the hot anions from pairing. So fast a quench leaves more disorder than a real glass has, and the composition may really crystallise or unmix.", "cell": "Number 6 of 6. One cell's values scatter about the glass's.", "atoms_in_the_cell": {"Al": 17, "In": 11, "O": 57, "Zn": 15}, "structure": {"method": "A learned potential's quench, last relaxed in r²SCAN+rVV10 by our DFT code.", "cubic_cell_side_angstrom": 10.469, "positions_angstrom": {"Al": [[9.98, 9.57, 9.84], [6.39, 9.07, 3.42], [3.96, 7.04, 7.98], [7.08, 2.9, 7.61], [4.85, 9.99, 8.81], [0.12, 8.72, 6.92], [7.78, 1.23, 10.14], [9.75, 2.24, 2.22], [6.92, 3.8, 4.61], [0.44, 6.76, 9.74], [6.92, 8.67, 0.22], [2.82, 6.79, 3.12], [4.05, 1.87, 7.31], [3.41, 5.49, 0.18], [1.16, 10.01, 2.29], [0.26, 7.79, 3.8], [0.67, 5.29, 2.01]], "In": [[9.23, 0.37, 5.05], [10.3, 3.6, 4.7], [3.37, 8.41, 0.3], [6.8, 3.23, 1.66], [6.61, 5.82, 9.78], [7.29, 8.72, 7.25], [3.07, 9.51, 4.92], [1.68, 4.31, 8.0], [4.6, 2.82, 10.04], [1.69, 1.73, 0.09], [5.91, 1.0, 4.95]], "O": [[0.22, 7.59, 5.59], [7.31, 7.75, 9.14], [1.78, 8.35, 2.89], [9.07, 2.01, 3.8], [6.84, 7.03, 1.05], [8.26, 10.0, 10.0], [5.34, 7.32, 6.9], [0.6, 1.23, 1.77], [2.84, 2.97, 6.77], [0.03, 8.24, 8.72], [3.88, 5.33, 3.61], [4.6, 6.31, 9.45], [3.62, 0.91, 8.79], [3.56, 8.74, 8.5], [3.85, 6.93, 1.63], [0.49, 2.94, 9.25], [9.16, 7.22, 3.12], [8.46, 4.63, 5.19], [0.6, 0.35, 9.19], [4.04, 0.8, 5.9], [5.59, 4.67, 5.54], [0.01, 9.15, 0.97], [10.33, 5.49, 8.66], [6.05, 10.31, 7.63], [2.22, 0.43, 3.67], [7.18, 9.44, 1.9], [5.29, 9.36, 10.38], [3.43, 2.21, 1.29], [5.12, 4.53, 0.79], [1.13, 6.11, 3.53], [2.54, 10.16, 0.98], [10.25, 6.2, 0.81], [10.17, 3.93, 2.49], [6.23, 7.39, 3.86], [7.46, 4.6, 8.06], [7.1, 4.85, 3.02], [8.28, 2.04, 8.62], [2.22, 4.88, 1.4], [7.28, 9.9, 4.76], [6.18, 1.72, 0.2], [2.18, 6.81, 9.97], [0.11, 1.78, 6.05], [7.95, 4.55, 0.32], [3.22, 7.48, 4.8], [0.53, 4.77, 6.24], [2.87, 5.94, 7.15], [8.56, 2.04, 1.01], [6.0, 2.56, 3.55], [3.02, 4.03, 9.56], [10.22, 9.62, 3.62], [2.07, 3.35, 4.22], [8.05, 6.98, 6.37], [4.86, 9.98, 3.53], [7.15, 2.42, 5.92], [5.39, 2.73, 8.03], [1.59, 9.65, 6.51], [9.19, 9.78, 6.88]], "Zn": [[9.31, 5.58, 6.93], [4.93, 6.59, 5.06], [7.98, 6.49, 4.45], [3.61, 4.19, 5.31], [5.57, 6.05, 2.35], [8.98, 9.01, 2.17], [3.12, 3.66, 2.62], [2.14, 10.1, 8.25], [6.54, 5.76, 6.86], [10.13, 1.63, 7.92], [3.78, 0.6, 2.3], [1.68, 6.29, 5.68], [9.39, 4.03, 9.69], [1.95, 1.7, 5.21], [8.43, 5.98, 1.69]]}}, "density": {"method": "The volume that VASP's r²SCAN+rVV10 gave after the learned potential's quench.", "known_error": "It was 4% from the measured density (root mean square) in 45 oxide glasses and dense films.", "g_per_cm3": 5.23}, "thermal_conductivity": {"method": "Calculated by the harmonic theory of Allen and Feldman, in r²SCAN+rVV10 without spin, by our plane-wave PAW DFT code. That relaxed the cell's atoms again at its volume, to 0.003 eV/Å, and found its force constants by perturbation theory, at 500 eV and Γ. They were interpolated to 4×4×4 wavevectors, with the long-ranged forces of the Born charges. A mode's diffusivity sums its couplings to the others by the heat flux, and we gave that sum's delta function a Gaussian's standard deviation of 1.2 meV, which is four spacings of the lower half of the modes. The modes have Bose–Einstein statistics, and the structure is frozen at every temperature. Anharmonicity, the long free paths of sound waves, any electrons' heat and a film's interfaces are left out.", "known_error": "It usually reads low, and it failed its check on films. For about 55 bulk oxide glasses at room temperature, it gave a median 0.8 of the measured value, and 0.65 to 1.1 for eight in ten. About a quarter of those were measured as diffusivities, which we multiplied by our own heat capacities. For 19 oxide and nitride films the median was 0.8 too, but that range was 0.5 to 1.6, and it predicted the changes between one laboratory's films no better than assuming none. In–Zn and In–Ga–Zn oxides read 0.45 to 0.75, and no oxide of Hf or Zr could be checked. Other temperatures are nearly unchecked, and the cold values can be much lower still, as Si₃N₄'s was at 100 K.", "at_300_k_w_per_m_k": 0.902, "along_x_y_and_z_at_300_k_w_per_m_k": [0.864, 0.899, 0.943], "by_temperature_w_per_m_k": {"100 K": 0.435, "150 K": 0.612, "200 K": 0.743, "250 K": 0.836, "300 K": 0.902, "400 K": 0.984, "500 K": 1.03, "600 K": 1.06}}, "dielectric_response": {"method": "Perturbation theory in r²SCAN+rVV10 by our DFT code, on a shifted 2×2×2 mesh, with the ions' part from the harmonic modes at Γ. One soft mode can dominate that part in a cell.", "known_error": "These weren't themselves checked against measurements. In 356 oxide cells both constants were a median 2% above those of a method in VASP, whose static constant erred by about 25% against measured oxides. That one was 1.6 to 1.8 times too high for five of nine films with much La or Zr, and only 0.4 to 0.6 of the four highest measured constants, those of Nb₂O₅, SrTa₂O₆, LaLuO₃ and a bismuth borate.", "electronic_dielectric_constant": 3.7, "static_dielectric_constant": 12.7, "mean_born_charges_e": {"Al": 2.8, "In": 3.21, "O": -2.01, "Zn": 2.11}}, "run_times": ["r²SCAN+rVV10 relaxation, perturbation theory with a field and Allen–Feldman sums in our DFT code (100 atoms): 462 s on 16 vCPUs (AMD EPYC)."]}